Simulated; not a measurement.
{"formula": "Ta4AlC3", "space_group": "P6_3/mmc", "property": "relaxed structure and ground state", "method": {"name": "PBE", "program": "dft", "in_general": "The crystal is relaxed with density functional theory in a plane-wave PAW code, using PBE, a GGA functional, with spin. DFT starts from a learned potential's guess (PET-MAD or PET-OMat) where that lies near the starting structure, and from the starting structure too where the guess goes far. A few collinear magnetic orders are tried wherever a moment survives, and the relaxation keeps the starting symmetry unless such an order lowers it. All this is at 0 K, for perfectly ordered crystals, without zero-point energy, spin–orbit coupling, a Hubbard U or long-range dispersion forces.", "caveats": ["Two forms have this group. This is β, with some Ta in trigonal prisms of C, and α is calculated apart."]}, "structure": {"cell": {"a": 3.103, "c": 24.674}, "sites": [["Ta", "4f", "1/3", "2/3", 0.0547], ["Ta", "4f", "1/3", "2/3", 0.6591], ["Al", "2c", "1/3", "2/3", 0.25], ["C", "2a", 0, 0, 0], ["C", "4e", 0, 0, 0.1102]], "relaxed_in": "PBE", "starting_structure": "a calculated one from the Materials Project", "before_relaxation": {"space_group": "P6_3/mmc", "cell": {"a": 3.108, "c": 24.682}, "sites": [["Ta", "4f", "1/3", "2/3", 0.0546], ["Ta", "4f", "1/3", "2/3", 0.6592], ["Al", "2c", "1/3", "2/3", 0.25], ["C", "2a", 0, 0, 0], ["C", "4e", 0, 0, 0.1103]]}}, "values": {"volume_Å3_per_atom": 12.86, "density_g_per_cm3": 12.7, "formation_energy_eV_per_atom": -0.515, "band_gap_eV": 0.0, "magnetic_order": "none"}, "notes_on_the_results": {"notes": ["Relaxed Ta₄AlC₃: space group P6_3/mmc, 16 atoms in the primitive cell, 12.86 Å³ per atom, 12.70 g/cm³", "Neighbours: Ta1 has 6 C (3 at 2.24 and 3 at 2.26 Å) and 12 Ta (6 at 3.10, 3 at 3.14 and 3 at 3.24 Å) [TaC₆ trigonal prism]. Ta2 has 3 C at 2.16 Å, 3 Al at 2.87 Å and 9 Ta (6 at 3.10 and 3 at 3.14 Å). Al has 6 Ta at 2.87 Å and 6 Al at 3.10 Å [anticuboctahedron]. C1 has 6 Ta at 2.24 Å. C2 has 6 Ta (3 at 2.16 and 3 at 2.26 Å).", "Formation energy: −0.515 eV per atom, from bcc Ta (space group Im-3m), fcc Al (space group Fm-3m) and graphite (space group P6_3/mmc).", "Magnetism: no moments. No lower state came from starting with parallel spins.", "Band gap (PBE): none, so it is a metal. Its electrons could fill whole bands, but these overlap the next by at least 1.54 eV. The density of states at the Fermi level, averaged over about 0.1 eV, is 0.27 per eV per atom."]}, "run_times": {"this_calculation": ["The learned potential PET-MAD, first guess at the structure, which DFT may not use (16 atoms): 8 s on 4 vCPUs (AMD EPYC).", "PBE single point, 5 runs (16 atoms): from 4 s (242 k-points, light settings) to 15 s (242 k-points, spin-polarised, light settings) on 4 vCPUs (AMD EPYC), summing to 45 s.", "PBE relaxation, 2 runs (16 atoms): 17 s (288 k-points, 6 steps) and 23 s (512 k-points, 5 steps) on 16 vCPUs (Intel Xeon).", "PBE single point with band energies (16 atoms, 338 k-points, bands at 116 k-points): 5 s on 16 vCPUs (AMD EPYC).", "Together these used 16 vCPU-minutes."]}}